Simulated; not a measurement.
{"formula": "VO(AsO4)", "space_group": "Pnma", "property": "band gap under pressure", "method": {"name": "r²SCAN, from cells of slightly less and more volume with the shape and atoms relaxed, at 0 K", "program": "dft", "known_error": "In our tests of r²SCAN on nine mostly stiff crystals without moments, the gap's dE/d ln V was on average 1.0 eV from the measured one and its dE/dP 7 meV per GPa, though a soft crystal's error per GPa can be many times that."}, "notes": ["The remaining notes are on the crystal's structure and ground state.", "In our tests on thirteen oxides of pentavalent V, the gap in r²SCAN was from 13% narrower than the measured one to 30% wider, and more often wider."], "caution": "Some of these results are doubtful; see the notes after them.", "structure": {"cell": {"a": 7.812, "b": 6.337, "c": 7.328}, "sites": [["V", "4c", 0.1714, 0.25, 0.2364], ["As", "4c", 0.3805, 0.25, 0.6184], ["O", "4c", 0.0632, 0.25, 0.0027], ["O", "4c", 0.2016, 0.25, 0.4871], ["O", "4c", 0.3627, 0.25, 0.1696], ["O", "8d", 0.1207, 0.5401, 0.2572]], "relaxed_in": "r²SCAN", "starting_structure": "a calculated one from the Materials Cloud three-dimensional crystals database, as copied in the data set Massive Atomic Diversity"}, "values": {"gap_slope_with_pressure_meV_per_GPa": 7.4, "gap_slope_with_log_volume_eV": -0.25, "least_direct_gap_slope_with_log_volume_eV": -0.3, "hydrostatic_bulk_modulus_GPa": 34.2}, "ground_state": {"method": "r²SCAN", "program": "dft", "energy_above_hull_meV_per_atom": 0, "band_gap_eV": 2.26, "magnetic_order": "none"}, "notes_on_the_results": {"notes": ["With 2% less and more volume (steps of 0.02 in ln V), and the shape and atoms relaxed, the pressure changes by +0.73 and −0.64 GPa, which is a bulk modulus of 34.2 GPa. Each 1% of volume changes a by 0.45%, b by 0.00% and c by 0.56%.", "The r²SCAN gap changes by +5 meV when squeezed and by −5 meV when stretched, so dE/d ln V is −0.25 eV and dE/dP is 7.4 meV per GPa.", "The least direct gap changes by +6 meV when squeezed and by −6 meV when stretched, so its dE/d ln V is −0.30 eV and its dE/dP is 8.7 meV per GPa.", "Its elastic constants didn't settle whether the structure is mechanically stable, and these results are for it with its symmetry kept.", "A slope of under 1 eV in the volume is within the method's error, so even its sign is unsure."]}, "run_times": {"this_property": ["r²SCAN relaxation in a fixed cell, 8 runs (28 atoms, 120 k-points): from 15 s (1 step) to 38 s (6 steps) on 16 vCPUs (AMD EPYC), summing to 3.6 min.", "r²SCAN single point with band energies, 3 runs (28 atoms, 36 k-points, bands at 47 k-points): 10 to 12 s each on 16 vCPUs (AMD EPYC), summing to 33 s.", "Together these used 67 vCPU-minutes."]}}